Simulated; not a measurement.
{"formula": "ScZrRh6", "space_group": "P6_3/mmc", "property": "relaxed structure and formation energy", "method": {"name": "r²SCAN", "program": "dft", "known_error": "On alloys and other crystals with few anions or none in our tests, it missed measured formation enthalpies by 0.05 eV per atom and volumes by 1.5% on average. Its competing phases and elements may have used any of our builds. Put on one zero, their energies agreed within 0.13 meV per atom in nine of ten, but about one magnetic run in fifty ended in another state."}, "notes": ["A learned potential took the relaxation's first steps, and DFT finished it. No distortion of lower symmetry was looked for, except any that an order of spins or orbitals brings, so the crystal may be unstable against one.", "The hull is built from a list of measured and predicted phases of these elements, in the same method. Most of those were relaxed by a learned potential and then loosely by DFT, which in a few left the potential's cell as it was.", "In our tests the cohesive energies of 22 transition metals missed by 0.4 eV per atom on average, and a compound carries its elements' errors in proportion.", "The states at the Fermi level are averaged over about 0.1 eV.", "A label such as Rh1 counts that element's sites, in the structure's order.", "The formation energy is relative to hcp Sc (ferromagnetic in r²SCAN, unlike the real metal; the moments lower that metal by about 40 meV per Sc atom), ω-Zr (lower in r²SCAN than its usual form) and fcc Rh."], "caution": "Some of these results are doubtful; see the notes after them.", "values": {"formation_energy_eV_per_atom": -0.659, "energy_above_hull_meV_per_atom": 34, "cohesive_energy_eV_per_atom": 5.95, "band_gap_eV": 0.0, "states_at_fermi_level_per_eV_per_atom": 0.97, "unenhanced_sommerfeld_coefficient_mJ_per_K2_per_mol_of_atoms": 2.29, "density_g_per_cm3": 10.4, "volume_Å3_per_atom": 15.04, "magnetic_order": "none", "dimensions_of_bonding": 3, "is_polar": false, "nearest_neighbours_Å": {"Rh–Rh": 2.71, "Sc–Rh": 2.76, "Zr–Rh": 2.78}, "neighbours": {"Sc": "12 Rh (6 at 2.76 and 6 at 2.78 Å) [anticuboctahedron]", "Zr": "12 Rh at 2.78 Å [cuboctahedron]", "Rh1": "8 Rh (4 at 2.75 and 4 at 2.78 Å), 2 Sc at 2.76 Å and 2 Zr at 2.78 Å [cuboctahedron]", "Rh2": "8 Rh (2 at 2.71, 4 at 2.75 and 2 at 2.85 Å), 2 Zr at 2.78 Å and 2 Sc at 2.78 Å [anticuboctahedron]"}, "shortest_distances_of_other_pairs_Å": {"Sc–Zr": 3.92}, "lowest_mixture_of_other_formulas": [{"formula": "ScRh3", "space_group": "Pm-3m", "share_of_atoms": 0.5, "formation_energy_eV_per_atom": -0.646, "structure_is_from": "the Materials Project"}, {"formula": "ZrRh3", "space_group": "Pm-3m", "share_of_atoms": 0.5, "formation_energy_eV_per_atom": -0.74, "structure_is_from": "the Materials Project"}], "energy_above_that_mixture_meV_per_atom": 34}, "structure": {"cell": {"a": 5.567, "c": 8.967}, "sites": [["Sc", "2c", "1/3", "2/3", 0.25], ["Zr", "2a", 0, 0, 0], ["Rh", "6g", 0.5, 0, 0], ["Rh", "6h", 0.8292, 0.6584, 0.25]], "relaxed_in": "r²SCAN", "before_relaxation": {"source": "a calculated one, made by putting other elements into a structure from the Materials Project or the Crystallography Open Database and relaxing it with the learned potential PET-OMat", "space_group": "P6_3/mmc", "cell": {"a": 5.602, "c": 9.032}, "sites": [["Sc", "2c", "1/3", "2/3", 0.25], ["Zr", "2a", 0, 0, 0], ["Rh", "6g", 0.5, 0, 0], ["Rh", "6h", 0.8279, 0.6558, 0.25]]}}, "notes_on_the_results": {"notes": ["Another structure of this formula, one built by analogy with a form of UScRh₆, in space group P4/mmm, lies 33 meV per atom below the crystal. That structure has a formation energy of −0.692 eV per atom and 15.0 Å³ per atom, and is listed with 8 atoms in its primitive cell. On its own mesh of k-points, that structure's gap is zero in r²SCAN.", "No lower state came from starting with parallel or opposed spins."]}, "run_times": {"relaxation_and_ground_state": ["The learned potential PET-MAD, first guess at the structure, which DFT may not use (16 atoms): 12 s on 4 vCPUs (Intel Xeon).", "r²SCAN single point, 15 runs (16 atoms): from 16 s (48 k-points, spin-polarised) to 61 s (486 k-points) on 4 vCPUs (Intel Xeon), summing to 10 min.", "r²SCAN single point, 6 runs (spin-polarised, light settings): from 18 s (16 atoms, 196 k-points) to 2.1 min (32 atoms, 96 k-points) on 16 vCPUs, summing to 4.5 min.", "r²SCAN relaxation (16 atoms, 196 k-points, 5 steps): 18 s on 16 vCPUs (Intel Xeon).", "r²SCAN single point with band energies (16 atoms, 245 k-points, bands at 95 k-points): 26 s on 16 vCPUs (Intel Xeon).", "Together these used 2.1 vCPU-hours."]}}